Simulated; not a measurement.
{"formula": "C16H16O14U", "space_group": "P-1", "property": "band gap", "method": {"name": "HSE06, without phonons or spin–orbit coupling, but for the values that name the coupling", "program": "dft", "known_error": "In our three tests on gaps that end in an empty f level, HSE06 without spin–orbit coupling lay 0 to 1.1 eV above the measured optical gap."}, "notes": ["The change that spin–orbit coupling makes to the gap is from HSE06 made self-consistent with it.", "Coordinates of k are in the reciprocal axes of the conventional cell."], "values": {"band_gap_eV": 2.9, "gap_type": "direct", "valence_top_at": "zone-boundary point k = (0.5, 0, −0.5)", "conduction_bottom_at": "zone-boundary point k = (0.5, 0, −0.5)", "least_direct_gap_eV": 2.9, "band_gap_with_spin_orbit_eV": 2.72, "least_direct_gap_with_spin_orbit_eV": 2.72}, "structure": {"cell": {"a": 5.46, "b": 6.449, "c": 13.662, "alpha": 98.72, "beta": 91.72, "gamma": 113}, "sites": [["U", "1a", 0, 0, 0], ["H", "2i", 0.0936, 0.9594, 0.3322], ["H", "2i", 0.14, 0.6449, 0.2033], ["H", "2i", 0.2379, 0.8076, 0.4126], ["H", "2i", 0.3985, 0.5995, 0.5124], ["H", "2i", 0.4278, 0.8293, 0.1956], ["H", "2i", 0.3936, 0.7396, 1.0043], ["H", "2i", 0.4575, 0.6452, 0.9005], ["H", "2i", 0.4444, 0.6102, 0.2925], ["C", "2i", 0.0145, 0.9455, 0.6319], ["C", "2i", 0.0533, 0.9393, 0.5306], ["C", "2i", 0.0848, 0.8696, 0.7986], ["C", "2i", 0.1154, 0.8324, 0.6898], ["C", "2i", 0.1988, 0.8157, 0.4899], ["C", "2i", 0.2524, 0.7029, 0.6472], ["C", "2i", 0.2945, 0.699, 0.547], ["C", "2i", 0.3336, 0.5616, 0.7057], ["O", "2i", 0.0882, 0.7828, 0.0384], ["O", "2i", 0.1422, 0.2131, 0.1701], ["O", "2i", 0.2532, 0.5272, 0.7877], ["O", "2i", 0.2843, 0.0028, 0.8595], ["O", "2i", 0.3102, 0.7425, 0.2411], ["O", "2i", 0.4621, 0.2748, 0.0322], ["O", "2i", 0.4882, 0.4722, 0.6619]], "relaxed_in": "r²SCAN+rVV10", "starting_structure": "a measured one from the Crystallography Open Database"}, "ground_state": {"method": "r²SCAN+rVV10", "program": "dft", "energy_above_hull_meV_per_atom": 121, "band_gap_eV": 1.7, "band_gap_with_spin_orbit_eV": 1.51, "magnetic_order": "none"}, "notes_on_the_results": {"notes": ["The conduction bands are as low at the zone-boundary point k = (0, 0.5, 0), to within 0.01 eV."]}, "run_times": {"this_property": ["HSE06 single point with band energies (47 atoms, 30 k-points, bands at 7 k-points): 5.6 min on 32 vCPUs (AMD EPYC).", "HSE06 single point with band energies (47 atoms, 12 k-points, bands at 2 k-points): 2.0 min on 16 vCPUs (AMD EPYC).", "HSE06+SOC single point with band energies (47 atoms, 12 k-points, bands at 2 k-points): 12 min on 32 vCPUs (AMD EPYC).", "Together these used 9.8 vCPU-hours."]}}